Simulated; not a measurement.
{"formula": "V4Al23", "space_group": "P6_3/mmc", "property": "relaxed structure and formation energy", "method": {"name": "r²SCAN", "program": "dft", "known_error": "On alloys and other crystals with few anions or none in our tests, it missed measured formation enthalpies by 0.05 eV per atom and volumes by 1.5% on average."}, "notes": ["A learned potential took the relaxation's first steps, and DFT finished it. No distortion of lower symmetry was looked for, except any that an order of spins or orbitals brings, so the crystal may be unstable against one.", "The hull is built from a list of measured and predicted phases of these elements, in the same method. Most of those were relaxed by a learned potential and then loosely by DFT, which in a few left the potential's cell as it was.", "In our tests the cohesive energies of 22 transition metals missed by 0.4 eV per atom on average, and a compound carries its elements' errors in proportion.", "The states at the Fermi level are averaged over about 0.1 eV.", "A label such as V1 counts that element's sites, in the structure's order.", "The formation energy is relative to bcc V and fcc Al.", "Our list of phases has no other structure of this formula, so none was compared."], "structure": {"cell": {"a": 7.621, "c": 16.919}, "sites": [["V", "2a", 0, 0, 0], ["V", "6h", 0.2197, 0.4394, 0.25], ["Al", "4f", "1/3", "2/3", 0.1151], ["Al", "6h", 0.874, 0.748, 0.25], ["Al", "12k", 0.1249, 0.2498, 0.1167], ["Al", "12k", 0.2102, 0.4204, 0.5297], ["Al", "12k", 0.459, 0.918, 0.6662]], "relaxed_in": "r²SCAN", "before_relaxation": {"source": "a calculated one from the Materials Project", "space_group": "P6_3/mmc", "cell": {"a": 7.617, "c": 16.908}, "sites": [["V", "2a", 0, 0, 0], ["V", "6h", 0.2195, 0.439, 0.25], ["Al", "4f", "1/3", "2/3", 0.1153], ["Al", "6h", 0.8742, 0.7484, 0.25], ["Al", "12k", 0.1248, 0.2496, 0.1166], ["Al", "12k", 0.2103, 0.4206, 0.5298], ["Al", "12k", 0.459, 0.918, 0.6662]]}}, "values": {"formation_energy_eV_per_atom": -0.178, "energy_above_hull_meV_per_atom": 21, "cohesive_energy_eV_per_atom": 3.93, "band_gap_eV": 0.0, "states_at_fermi_level_per_eV_per_atom": 0.4, "unenhanced_sommerfeld_coefficient_mJ_per_K2_per_mol_of_atoms": 0.94, "density_g_per_cm3": 3.22, "volume_Å3_per_atom": 15.76, "magnetic_order": "none", "dimensions_of_bonding": 3, "is_polar": false, "nearest_neighbours_Å": {"V–Al": 2.52, "Al–Al": 2.72}, "neighbours": {"V1": "12 Al (6 at 2.57 and 6 at 2.82 Å) [icosahedron]", "V2": "10 Al at 2.52 to 2.77 Å and 2 V at 2.60 Å [icosahedron]", "Al1": "3 V at 2.73 Å and 9 Al (3 at 2.75, 3 at 2.87 and 3 at 2.94 Å)", "Al2 and Al3": "2 V at 2.52 to 2.58 Å and 10 Al at 2.72 to 2.88 Å", "Al4": "10 Al at 2.72 to 2.95 Å and 1 V at 2.82 Å", "Al5": "2 V at 2.77 Å and 10 Al at 2.78 to 2.87 Å"}, "lowest_mixture_of_other_formulas": [{"formula": "VAl3", "space_group": "I4/mmm", "share_of_atoms": 0.593, "formation_energy_eV_per_atom": -0.336, "structure_is_from": "the Materials Project"}, {"formula": "Al", "share_of_atoms": 0.407}], "energy_above_that_mixture_meV_per_atom": 21}, "measured": ["Measured: density 3.134 g/cm³ (X-ray)."], "notes_on_the_results": {"notes": ["The relaxed crystal is itself among the listed phases, one from the Materials Project, and the Materials Project or the COD lists a sample in its space group.", "No lower state came from starting with parallel or opposed spins."]}, "run_times": {"relaxation_and_ground_state": ["The learned potential PET-OMat, first guess at the structure, which DFT may not use (54 atoms): 11 s on 4 vCPUs (Intel Xeon).", "r²SCAN single point, 11 runs: from 11 s (54 atoms, 100 k-points, light settings) to 4.5 min (108 atoms, 50 k-points, spin-polarised, light settings) on 16 vCPUs, summing to 16 min.", "r²SCAN relaxation (54 atoms, 75 k-points, 5 steps): 57 s on 16 vCPUs (AMD EPYC).", "r²SCAN single point with band energies (54 atoms, 75 k-points, bands at 45 k-points): 47 s on 16 vCPUs (Intel Xeon).", "Together these used 4.8 vCPU-hours."]}}